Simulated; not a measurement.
{"formula": "Sc2InP", "space_group": "R-3m", "property": "relaxed structure and formation energy", "method": {"name": "r²SCAN", "program": "dft", "known_error": "On compounds other than oxides and halides in our tests, it missed measured formation enthalpies by 0.06 eV per atom and volumes by 1.6% on average. Its competing phases and elements may have used any of our builds. Put on one zero, their energies agreed within 0.13 meV per atom in nine of ten, but about one magnetic run in fifty ended in another state."}, "notes": ["A learned potential took the relaxation's first steps, and DFT finished it. No distortion of lower symmetry was looked for, except any that an order of spins or orbitals brings, so the crystal may be unstable against one.", "The hull is built from a list of measured and predicted phases of these elements, in the same method. Most of those were relaxed by a learned potential and then loosely by DFT, which in a few left the potential's cell as it was.", "In our tests the cohesive energies of 22 transition metals missed by 0.4 eV per atom on average, and a compound carries its elements' errors in proportion.", "The states at the Fermi level are averaged over about 0.1 eV.", "Our list of phases has no other structure of this formula, so none was compared."], "structure": {"cell": {"a": 3.65, "c": 22.815}, "sites": [["Sc", "6c", 0, 0, 0.232], ["In", "3a", 0, 0, 0], ["P", "3b", 0, 0, 0.5]], "relaxed_in": "r²SCAN", "before_relaxation": {"source": "a calculated one from the Alexandria database", "space_group": "R-3m", "cell": {"a": 3.649, "c": 22.906}, "sites": [["Sc", "6c", 0, 0, 0.2317], ["In", "3a", 0, 0, 0], ["P", "3b", 0, 0, 0.5]]}}, "values": {"formation_energy_eV_per_atom": -1.064, "energy_above_hull_meV_per_atom": 61, "cohesive_energy_eV_per_atom": 4.52, "band_gap_eV": 0.0, "states_at_fermi_level_per_eV_per_atom": 0.49, "unenhanced_sommerfeld_coefficient_mJ_per_K2_per_mol_of_atoms": 1.16, "density_g_per_cm3": 4.46, "volume_Å3_per_atom": 21.94, "magnetic_order": "none", "dimensions_of_bonding": 3, "is_polar": false, "nearest_neighbours_Å": {"Sc–P": 2.58, "Sc–In": 3.13}, "neighbours": {"Sc": "3 P at 2.58 Å, 3 In at 3.13 Å and 9 Sc at 3.65 Å", "In": "6 Sc at 3.13 Å and 6 In at 3.65 Å [distorted cuboctahedron]", "P": "6 Sc at 2.58 Å [PSc₆ octahedron]"}, "lowest_mixture_of_other_formulas": [{"formula": "ScIn", "space_group": "P4/mmm", "share_of_atoms": 0.5, "formation_energy_eV_per_atom": -0.556, "structure_is_from": "the Materials Project"}, {"formula": "ScP", "space_group": "Fm-3m", "share_of_atoms": 0.5, "formation_energy_eV_per_atom": -1.693, "structure_is_from": "the Materials Project"}], "energy_above_that_mixture_meV_per_atom": 61}, "notes_on_the_results": {"notes": ["Through its 3 P, Sc shares edges with 3 Sc, and corners with 9 Sc (Sc–P–Sc 90 to 180°). That count leaves out In.", "The formation energy is relative to hcp Sc (ferromagnetic in r²SCAN, unlike the real metal; the moments lower that metal by about 40 meV per Sc atom), tetragonal In and black P (measured enthalpies usually start from red P or else from white P, which lies higher).", "No lower state came from starting with parallel spins."]}, "run_times": {"relaxation_and_ground_state": ["The learned potential PET-MAD, first guess at the structure, which DFT may not use (4 atoms): 12 s on 4 vCPUs (AMD EPYC).", "r²SCAN single point, 4 runs (4 atoms): from 4 s (432 k-points, light settings) to 8 s (432 k-points, spin-polarised, light settings) on 4 vCPUs, summing to 24 s.", "r²SCAN relaxation (4 atoms, 400 k-points, 5 steps): 10 s on 4 vCPUs (Intel Xeon).", "r²SCAN relaxation (4 atoms, 2,700 k-points, 5 steps): 10 s on 16 vCPUs (AMD EPYC).", "r²SCAN single point with band energies (4 atoms, 578 k-points, bands at 267 k-points): 11 s on 4 vCPUs (Intel Xeon).", "Together these used 6.5 vCPU-minutes."]}}